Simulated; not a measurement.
{"formula": "CeC2", "space_group": "I4/mmm", "property": "relaxed structure and ground state", "method": {"name": "PBE0", "program": "dft", "in_general": "The crystal is relaxed with density functional theory in a plane-wave PAW code, using PBE0, a hybrid functional with a quarter of exact exchange, with spin. DFT starts from a learned potential's guess (PET-MAD or PET-OMat) where that lies near the starting structure, and from the starting structure too where the guess goes far. A few collinear magnetic orders are tried wherever a moment survives, and the relaxation keeps the starting symmetry unless such an order lowers it. All this is at 0 K, for perfectly ordered crystals, without zero-point energy, spin–orbit coupling, a Hubbard U or long-range dispersion forces. Here r²SCAN relaxes each crystal first and searches its magnetic orders. PBE0 then relaxes it again on a coarser k-mesh, and its energy is corrected to the usual mesh by the change that r²SCAN shows between the two. In HSE06, where we tested it, that leaves an error of about 2 meV per atom in an insulator, and up to 20 in a metal. Where both functionals give a crystal no moments and a gap of over 0.15 eV, and r²SCAN shows that the coarser mesh displaces its structure, that is corrected in the same way.", "caveats": ["Elemental Ce has several states of the f electrons in PBE0, and we haven't checked that the lowest is found. So a formation energy is less sure than usual."]}, "notes": ["Ce's 4f electrons are in the valence. Functionals often place such levels poorly, and we haven't tested PBE0 on them.", "PBE0 began from r²SCAN's result, and ran on a coarser k-mesh. Its energy is corrected to the usual mesh by the change that r²SCAN shows between the two, which in a metal leaves it uncertain by 5 to 20 meV per atom.", "Elemental Ce has several states of the f electrons in PBE0, and we haven't checked that the lowest is found. So a formation energy is less sure than usual."], "structure": {"cell": {"a": 3.874, "c": 6.469}, "sites": [["Ce", "2a", 0, 0, 0], ["C", "4e", 0, 0, 0.4008]], "relaxed_in": "PBE0", "starting_structure": "a measured one from the Crystallography Open Database", "before_relaxation": {"space_group": "I4/mmm", "cell": {"a": 3.875, "c": 6.477}, "sites": [["Ce", "2a", 0, 0, 0], ["C", "4e", 0, 0, 0.4011]]}}, "values": {"volume_Å3_per_atom": 16.18, "density_g_per_cm3": 5.61, "formation_energy_eV_per_atom": -0.251, "band_gap_eV": 0.0, "magnetic_order": "antiferromagnetic", "net_spin_moment_μB_per_formula_unit": 0.0, "largest_atomic_spin_moment_μB": 0.94}, "measured": ["Measured at an unlisted temperature: a = 3.875 Å and c = 6.477 Å (Atoji, Journal of Chemical Physics 46, 1891, 1967; COD 1528322). The relaxed volume is 0.2% smaller. In the measured cell, the relaxed fractional coordinates put every atom within 0.01 Å of its measured place."], "notes_on_the_results": {"notes": ["Relaxed CeC₂: space group I4/mmm, 3 atoms in the primitive cell, 16.18 Å³ per atom, 5.61 g/cm³", "Neighbours: Ce has 10 C (2 at 2.59 and 8 at 2.81 Å) and 4 Ce at 3.87 Å. C has 1 C at 1.28 Å and 5 Ce (1 at 2.59 and 4 at 2.81 Å).", "Formation energy: −0.251 eV per atom, from double hcp Ce (space group P6_3/mmc, ferromagnetic in the lowest state that our search found in PBE0; PBE0 puts this form 16 meV per atom lower than fcc Ce) and graphite (space group P6_3/mmc).", "Magnetism: undecided, since PBE0 can't rank its best parallel and opposed orders. The results here are for the one that is antiferromagnetic, with no net moment. Spins are parallel out to 3.87 Å, and opposed in all of the Ce–Ce pairs at 4.24 Å and in none at 5.48 Å. The spins form alternating (001) layers, 3.2 Å apart. The moments within atomic spheres, whose radii are about 0.4 of each atom's shortest bond and so grow with it, are Ce ±0.94 μB. r²SCAN searched the magnetic orders from nine collinear starts, and its best with opposed spins was then relaxed in PBE0, as were parallel spins. In PBE0 it lies 4.4 meV per Ce below them, give or take 60 on these k-meshes, which is too little to rank them. The order that can't be ranked against this one has a net moment. In r²SCAN itself, the best order with opposed spins lies 9.1 meV per Ce below parallel spins.", "The d or f electrons can settle in several states. Started with a U on them, they end 82 meV per atom lower than from the usual start, before PBE0 moves any atom, and that state is given. The U itself isn't in the result.", "r²SCAN had relaxed the crystal to 15.49 Å³ per atom.", "Band gap (PBE0): none, so it is a metal."]}, "run_times": {"this_calculation": ["r²SCAN single point, 17 runs: from 7 s (3 atoms, 9×9×9 k-mesh, light settings) to 2.0 min (12 atoms, 216 k-points, spin-polarised, light settings) on 4 vCPUs (Intel Xeon), summing to 11 min.", "r²SCAN single point (6 atoms, 2,304 k-points, spin-polarised): 15 s on 16 vCPUs (AMD EPYC).", "r²SCAN relaxation (3 atoms, 800 k-points, spin-polarised, 6 steps): 66 s on 4 vCPUs (Intel Xeon).", "r²SCAN relaxation, 5 runs (spin-polarised): from 16 s (6 atoms, 384 k-points, 5 steps) to 67 s (3 atoms, 17×17×17 k-mesh, 8 steps) on 16 vCPUs, summing to 4.0 min.", "PBE0 single point, 4 runs (spin-polarised): from 37 s (3 atoms, 8×8×8 k-mesh) to 2.5 min (6 atoms, 256 k-points) on 16 vCPUs, summing to 6.9 min.", "PBEsol+U single point, 4 runs (spin-polarised): from 2 s to 6 s (both of those: 6 atoms, 32 k-points) on 4 vCPUs, summing to 16 s.", "PBEsol+U search for the lowest filling of the orbitals, 2 runs (spin-polarised, light settings): 4 s (3 atoms, 75 k-points) and 29 s (6 atoms, 32 k-points) on 4 vCPUs (Intel Xeon).", "PBE0 relaxation, 2 runs (spin-polarised): 3.8 min (3 atoms, 8×8×8 k-mesh, 5 steps) and 4.5 min (6 atoms, 256 k-points, 6 steps) on 16 vCPUs.", "Together these used 6.1 vCPU-hours."]}}